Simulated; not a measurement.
{"formula": "CoCrO4", "space_group": "Cmcm", "property": "pair of antisites", "of": {"defect": "Co and Cr on each other's sites", "charge": 0}, "method": {"name": "r²SCAN+U (U = 2.3 eV on Co and 1 eV on Cr) supercell, relaxed in a fixed cell", "program": "dft", "known_error": "It wasn't checked against measurement; in our tests larger cells changed it by up to 0.52 eV, and may change it by more where the two atoms aren't neighbours or leave their sites."}, "notes": ["Two nearby atoms of unlike elements, from among Co and Cr, were exchanged in an antiferromagnetic supercell of 96 atoms that repeats every 11.2 Å, and all atoms were relaxed in the fixed cell.", "Only the neutral defect was calculated, though in a crystal with a gap a charged one may cost less.", "The remaining notes are on the crystal's structure and ground state.", "In our tests on oxides, the gap in r²SCAN with a U missed measured ones by 0.5 eV on average, and was about as often too wide as too narrow.", "r²SCAN+U can choose the wrong magnetic order, or give one to a crystal that really has none."], "caution": "Some of these results are doubtful; see the notes after them.", "structure": {"cell": {"a": 5.504, "b": 8.242, "c": 6.291}, "sites": [["Co", "4a", 0, 0, 0], ["Cr", "4c", 0, 0.359, 0.25], ["O", "8f", 0, 0.2455, 0.0418], ["O", "8g", 0.2527, 0.4753, 0.25]], "relaxed_in": "r²SCAN+U (U = 2.3 eV on Co and 1 eV on Cr)", "starting_structure": "a measured one from the Crystallography Open Database"}, "values": {"energy_to_exchange_two_nearby_atoms_eV": 2.83}, "ground_state": {"method": "r²SCAN+U", "program": "dft", "energy_above_hull_meV_per_atom": 0, "magnetic_order": "antiferromagnetic"}, "notes_on_the_results": {"notes": ["Those differ slightly, which adds to the error of any difference between the runs, and can by itself fail a check.", "The cheapest pair is Co–Cr (3.35 Å), whose exchange takes 2.83 eV.", "The mean distance to the atoms that were nearest to each site goes from 2.07 to 1.98 Å with Cr on Co's site (6 O, which end at 1.80 to 2.03 Å) and from 1.65 to 1.78 Å with Co on Cr's site (4 O).", "The exchanged atoms' moments: Cr +2.1 μB, against +0.0 on its own site; Co −2.8 μB, against −2.6 on its own site. Each is counted in a sphere whose size follows the atom's shortest bond, so part of a change can come from that. It has a net moment of 2.00 μB. The crystal's gap in r²SCAN+U is 1.77 eV, and the swap leaves 1.0 electrons in it, about 0.3 eV above the valence band, and 1.0 empty states in it, about 1.4 eV above the valence band. Further empty levels lie down to about 0.2 eV under the conduction band, and further filled levels lie up to about 0.3 eV above the valence band.", "With a U, electrons can settle in several states. Those beside the swap weren't fully searched, and no start moved an electron between atoms, so a lower state may have been missed.", "A learned potential (PET-OMat) gave DFT its first guesses, and found no other low minimum by pushing the atoms around this pair, leaving aside any in which it goes back. Also relaxed: Co–Cr (3.38 Å), 0.24 eV higher."]}, "run_times": {"this_property": ["The learned potential PET-OMat, relaxations of a supercell with an antisite pair (96 atoms, 2 defect positions): 1.8 min on 16 vCPUs (AMD EPYC).", "r²SCAN+U relaxation in a fixed cell, 5 runs (96 atoms, 9 k-points, spin-polarised): from 2.6 min (5 steps) to 18 min (15 steps) on 16 vCPUs (AMD EPYC), summing to 51 min.", "r²SCAN+U single point, 6 runs (spin-polarised): from 13 s (24 atoms, 64 k-points) to 10 min (96 atoms, 9 k-points) on 16 vCPUs (AMD EPYC), summing to 25 min.", "r²SCAN+U single point (24 atoms, 36 k-points, spin-polarised): 27 s on 4 vCPUs (AMD EPYC).", "r²SCAN+U single point, with its SCF unconverged (96 atoms, 9 k-points, spin-polarised): 23 min on 16 vCPUs (AMD EPYC).", "r²SCAN+U single point (96 atoms, 9 k-points, spin-polarised): 29 min on 32 vCPUs (AMD EPYC).", "Together these used 42 vCPU-hours.", "Its runs, timed or not, include those on the perfect crystal."]}}